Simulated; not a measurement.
{"formula": "Bi6WO12", "space_group": "R-3", "property": "electronic permittivity and Born charges", "method": {"name": "HSE06 perturbation theory, with the ions held, on the structure from r²SCAN", "program": "dft", "known_error": "In our tests of HSE06 on 19 crystals without moments, the electronic permittivity was typically 2% from the measured one, and at worst 35% too low."}, "notes": ["The indices and the reflectance, at normal incidence, hold well below the gap and above the vibrations, and the polarisability is by Clausius and Mossotti's relation. A single permittivity is a mean over directions, and the single index and the reflectance follow from the mean electronic permittivity. The principal indices are listed lowest first, and the birefringence is their spread.", "Tensors have x along a and y in the plane of a and b, and a Born tensor is that of the atom at its site's listed position, with a row for each direction of the field. An element's sites are numbered in the structure's order.", "The structure's stability wasn't tested in HSE06.", "The values leave out spin–orbit coupling.", "The remaining notes are on the crystal's structure and ground state.", "With spin–orbit coupling a gap in r²SCAN is usually too narrow, so it needn't be nearer the real one than the gap without."], "values": {"electronic_permittivity": 5.62, "refractive_index": 2.37, "principal_refractive_indices": [2.366, 2.366, 2.382], "birefringence": 0.015, "reflectance_below_the_gap": 0.165, "electronic_polarisability_Å3_per_formula_unit": 42.7, "electronic_permittivity_tensor": [[5.6, 0, 0], [0, 5.6, 0], [0, 0, 5.67]], "born_charges_e": [{"site": "Bi", "mean": 4.42, "tensor": [[4.56, 0.06, -0.24], [-0.03, 3.86, -0.02], [-0.08, 0.13, 4.85]]}, {"site": "W", "mean": 9.44, "tensor": [[9.42, -0.32, 0], [0.32, 9.42, 0], [0, 0, 9.47]]}, {"site": "O1", "mean": -3.22, "tensor": [[-1.8, 0.77, -0.45], [0.6, -3.73, 1.54], [-0.63, 1.94, -4.14]]}, {"site": "O2", "mean": -2.77, "tensor": [[-3.52, -0.63, 0.04], [-0.47, -2.51, 0.03], [0.09, -0.35, -2.29]]}]}, "structure": {"cell": {"a": 10.446, "c": 9.353}, "sites": [["Bi", "18f", 0.0466, 0.2374, 0.6599], ["W", "3a", 0, 0, 0], ["O", "18f", 0.0409, 0.1686, 0.8835], ["O", "18f", 0.0393, 0.1994, 0.3861]], "relaxed_in": "r²SCAN", "starting_structure": "a calculated one from the Alexandria database"}, "ground_state": {"method": "r²SCAN", "program": "dft", "energy_above_hull_meV_per_atom": 13, "magnetic_order": "none"}, "notes_on_the_results": {"notes": ["The remaining notes are on the crystal's structure and ground state.", "Without spin–orbit coupling, a wide gap in r²SCAN of an oxide of Bi is typically within about 10% of the measured edge of absorption."]}, "run_times": {"this_property": ["HSE06 single point (19 atoms, 3×3×3 k-mesh): 16 s on 16 vCPUs (AMD EPYC).", "HSE06 DFPT permittivity and Born charges with their ground state (19 atoms, 3×3×3 k-mesh, 6×6×6 k-mesh for the field's response in a reduced basis, 2×2×2 k-mesh for the exact exchange in that response): 16 min on 32 vCPUs (AMD EPYC).", "Together these used 8.3 vCPU-hours."]}}